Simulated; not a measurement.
{"formula": "Fe2IrPt9", "space_group": "P4/mmm", "property": "Bader charges", "method": {"name": "r²SCAN, with Bader's analysis of the density", "program": "our DFT code", "known_error": "In our tests on over 100 crystals, our DFT code's and VASP's mean charges of an element differed by 0.01 e in the median, and by about 0.3 e at most, in perchlorates, where our DFT code's match a calculation with all the electrons."}, "notes": ["Sites are numbered by element in the order of the structure's list, and are given only where an element's atoms differ by 0.05 e or more.", "A Bader charge is not an oxidation state: in a salt it's usually smaller, and in an alloy it also counts how the atoms share the space.", "Our own script averages the atoms' charges, and gives any maximum of the density on a bond between two like atoms of a non-metal or metalloid to those atoms.", "Electrons between the atoms, as in an electride, count as an atom's unless the density has a maximum there.", "The values leave out spin–orbit coupling.", "The remaining notes are on the crystal's structure and ground state.", "r²SCAN puts the magnetic metals Cr, Fe and Co too low in energy beside many of their compounds, so one that has been made can seem unstable, most of all where that element is among its competing phases.", "r²SCAN can give a metal moments that are too large, or that the real one lacks, and can choose the wrong order."], "structure": {"cell": {"a": 3.897, "c": 11.673}, "sites": [["Fe", "2g", 0, 0, 0.3326], ["Ir", "1a", 0, 0, 0], ["Pt", "1c", 0.5, 0.5, 0], ["Pt", "2e", 0, 0.5, 0.5], ["Pt", "2h", 0.5, 0.5, 0.3357], ["Pt", "4i", 0, 0.5, 0.1702]], "relaxed_in": "r²SCAN", "starting_structure": "a calculated one from the Alexandria database"}, "values": {"mean_charges_e": {"Fe": 1.04, "Ir": 0.14, "Pt": -0.25}, "charges_of_unlike_sites_e": {"Pt1": -0.09, "Pt2": -0.33, "Pt3": -0.32, "Pt4": -0.21}, "mean_basin_volumes_Å3": {"Fe": 9.5, "Ir": 15.0, "Pt": 15.9}}, "ground_state": {"method": "r²SCAN", "program": "our DFT code", "energy_above_hull_meV_per_atom": 56, "magnetic_order": "antiferromagnetic"}, "run_times": {"this_property": ["Our DFT code, r²SCAN single point with Bader charges (24 atoms, 400 k-points, spin-polarised): 61 s on 16 vCPUs (AMD EPYC)."]}}